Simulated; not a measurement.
{"formula": "(NH4)2InF5", "space_group": "C2/c", "property": "orbital make-up of the electronic states", "method": {"name": "r²SCAN+rVV10, with Löwdin's projections of the states", "program": "our DFT code", "known_error": "In our tests on 61 crystals, our DFT code and VASP agreed within 0.05 eV on a centre and 1 point on a share nine times in ten, but another choice of orbitals often changes a share by 10 to 60% of itself, and typically moves a centre by 0.1 eV, or by 0.3 for an early metal's d and 0.7 for a metal's p."}, "notes": ["Our DFT code projects the states on free atoms' orbitals, made orthogonal by Löwdin's method, and our own script averages over energy, so counts and shares are approximate.", "A shell's centre is the mean energy of the middle 80% of its filled states, over all its element's atoms, and its marks are the means around their 10% and 90% points. Its count includes its share of the bonds, so a formally empty shell has one too.", "What a shell has below the lowest energy that is counted, as in the 2s bands of N, O and F, is left out, so its count can be short.", "Energies are from the valence-band top, and states are counted down to −12 eV, or −17 for In 5s. A shell may have gaps between its marks, so its centre is a mean and needn't be a level. Weight in a distant band can pull a mark far out, and the centre too.", "The shares of the highest filled and the lowest empty state are means over any states that are degenerate with them. Those within 0.3 eV can differ, since a flatter band nearby can outweigh that state.", "The rest of the states lies in shells that aren't named, such as most elements' outer s, or in no orbital, as between the atoms.", "These states are calculated without spin–orbit coupling, which would split In 5p.", "The remaining notes are on the crystal's structure and ground state.", "The gap in r²SCAN+rVV10 is typically 20 to 30% too narrow, by our tests."], "structure": {"cell": {"a": 11.163, "b": 6.794, "c": 7.814, "beta": 94.56}, "sites": [["N", "8f", 0.1676, 0.4952, 0.1794], ["H", "8f", 0.1128, 0.3991, 0.2382], ["H", "8f", 0.1187, 0.4023, 0.6058], ["H", "8f", 0.2187, 0.4187, 0.0978], ["H", "8f", 0.2253, 0.4402, 0.7729], ["In", "4a", 0, 0, 0], ["F", "4e", 0, 0.8771, 0.25], ["F", "8f", 0.0654, 0.2669, 0.4244], ["F", "8f", 0.1724, 0.1026, 0.0566]], "relaxed_in": "r²SCAN+rVV10", "starting_structure": "a calculated one from the Open Quantum Materials Database"}, "values": {"filled_shells": {"N 2p": {"electrons_per_atom": 4.2, "centre_eV": -5.08, "lower_mark_eV": -5.5, "upper_mark_eV": -2.4}, "H 1s": {"electrons_per_atom": 0.4, "centre_eV": -5.2, "lower_mark_eV": -5.5, "upper_mark_eV": -4.8}, "In 5s": {"electrons_per_atom": 0.4, "centre_eV": -3.71, "lower_mark_eV": -4.9, "upper_mark_eV": -2.7}, "In 5p": {"electrons_per_atom": 0.5, "centre_eV": -2.04, "lower_mark_eV": -3.4, "upper_mark_eV": -1.1}, "F 2p": {"electrons_per_atom": 5.7, "centre_eV": -0.98, "lower_mark_eV": -3.0, "upper_mark_eV": -0.2}}, "shares_within_0.3_eV_of_the_valence_band_top_percent": {"F 2p": 94, "N 2p": 3, "the rest": 3}, "shares_within_0.3_eV_of_the_conduction_band_bottom_percent": {"In 5s": 47, "H 1s": 20, "F 2p": 10, "In 5p": 2, "the rest": 20}, "shares_of_the_highest_filled_state_percent": {"F 2p": 90, "N 2p": 5, "the rest": 5}, "shares_of_the_lowest_empty_state_percent": {"In 5s": 47, "H 1s": 23, "F 2p": 8, "the rest": 22}}, "ground_state": {"method": "r²SCAN+rVV10", "program": "our DFT code", "energy_above_hull_meV_per_atom": 0, "magnetic_order": "none"}, "run_times": {"this_property": ["Our DFT code, r²SCAN+rVV10 single point with density of states (32 atoms, 100 k-points, 700-point k-mesh for the density of states): 43 s on 16 vCPUs (Intel Xeon)."]}}